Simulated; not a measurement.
{"series": "O K edges: oxygen vacancies in amorphous InGaZnO₄", "what_changes": "its density, by the room that its melt was given", "about": "These values are gathered from the members' own records, and the series may have further members that aren't given here. A pair of members is compared in the methods that have both. The methods disagree on it if two put it in opposite orders, each by more than any stated margin, and it's otherwise too close to tell if one is within that margin. Signs are counted likewise. A percentage is null where the mean size is within the margin. Agreement between methods doesn't show that they're right.", "quantities": [{"quantity": "the mean over a film of the change from the perfect film in the edge of the most changed O within 4 Å at charge +2, in eV", "methods_and_checks": ["Plane-wave PAW DFT in VASP 6.6.1, with the potentials In_d, Ga_d_GW, Zn, O and H, at 450 eV, in a periodic amorphous cell of about 72 metal atoms, made self-consistent at the one k-point (¼, ¼, ¼). Each run begins with a rough one in PBEsol, which in a charged cell gives a BRMIX warning, as it starts from neutral atoms. Every run is a single point at a structure that r²SCAN relaxed in our DFT code, in a cell that a learned potential had quenched. A defect's structure is a minimum from a search about one site. It needn't be the lowest there, nor its charge the stable one. The cell has one defect for about 100 O, and a uniform background cancels any charge. Its O are matched to the perfect film's by the least movement, which also names any vacant site, and a distance from the defect is from the nearest of that site and its H. The O K edge is the absorption of X-rays by one O's 1s electron, in the dipole approximation, as the mean of three polarisations. The cell is made self-consistent, without spin, with a whole 1s electron or half of one taken from that O and from the cell, in the meta-GGA r²SCAN or LAK. With that density held, the empty levels are found at four special k-points. A line's energy is its level, plus the cost in total energy of the whole hole in the same functional, plus one constant for each method, which puts crystalline ZnO's highest peak at 537.6 eV, the median of seven published spectra, which span 1.1 eV. Lines are Gaussians, 1 eV wide at half height, and there are no vibrations or excitations of a second electron. Everything is for 528 to 548 eV. The edge is where the cross-section first reaches 0.25 Mb, the mean energy is weighted by it, and a peak is a maximum that stands out by 3% of the highest. An initial-state shift is the depth of r²SCAN's 1s level with no hole, less the mean in the perfect cell. For that, the levels of the half of the atoms that lie furthest from the defect are aligned with the perfect cell's. The O is the hydroxyl's, or at a vacancy the one within 4 Å whose level the vacancy changes most, up or down. It's compared with the O at the same site of the perfect film. A film's spectrum would be the mean over all its O. In, Ga and Zn count as bonded to O within 2.65, 2.35 and 2.5 Å, and to H within 2.45, 2.2 and 2.25, and H to O within 1.3. At three sites in r²SCAN with a whole hole, a 3×3×3 mesh in place of the four k-points changed the cross-section by 1% on average, and moved the edge and peaks by at most 0.1 eV, though a faint peak can come or go. No larger cell was tried, and no second code has repeated a spectrum. Six measured peaks of crystalline β-Ga₂O₃, In₂O₃ and Mg(OH)₂ were compared with our nearest ones. On the scale that we had fixed beforehand, from the highest peaks of ZnO and MgO, r²SCAN's with a whole hole were 1.0 eV off on average, or 30% of the peaks' spacing, which misses our bar of 15%. That matched different peaks of MgO, so after seeing the spectra we set the scale here on ZnO alone. On it the miss is 0.5 eV (15%) with a whole hole in either functional, which is no fresh test. Half a hole does as well on the oxides, but gives no separate first peak in the hydroxide. The heights weren't checked, and we found no measured spectrum of a film like these or of a defect. Sites with no such form, which can be most of them, give no value. Two sites that lead to one form count once, and a quantity is over those that have it in all its methods. The methods share their atoms, so they can agree on a difference that is only the sample's scatter."], "members": [{"member": "5.84 g/cm³, cooled at 10 K/ps", "note": "Over 71 values, with a standard error of about 0.05. In 12, the form lies over another that a wider search found at its site. In 19, the form leaves a lasting rearrangement of the film.", "r²SCAN, whole hole": -0.05, "r²SCAN, half a hole": -0.1, "LAK, whole hole": -0.09}, {"member": "5.53 g/cm³, cooled at 10 K/ps", "note": "Over 33 values, with a standard error of about 0.09. In 3, the form lies over another that a wider search found at its site. In 11, the form leaves a lasting rearrangement of the film.", "r²SCAN, whole hole": -0.19, "r²SCAN, half a hole": -0.23, "LAK, whole hole": -0.22}, {"member": "5.24 g/cm³, cooled at 10 K/ps", "note": "Over 35 values, with a standard error of about 0.11. In 20, the form leaves a lasting rearrangement of the film. In 4, the form lies over another that a wider search found at its site. In 2, the form relaxes to another structure in HSE06.", "r²SCAN, whole hole": -0.27, "r²SCAN, half a hole": -0.3, "LAK, whole hole": -0.32}, {"member": "4.75 g/cm³, cooled at 10 K/ps", "note": "Over 36 values, with a standard error of about 0.08. In 10, the form lies over another that a wider search found at its site. In 17, the form leaves a lasting rearrangement of the film. In 3, the form relaxes to another structure in HSE06.", "r²SCAN, whole hole": -0.13, "r²SCAN, half a hole": -0.15, "LAK, whole hole": -0.16}], "agreement": {"margin": 0.15, "all methods": {"on_each_member's_sign": {"agree": 2, "disagree": 0, "too_close_to_tell": 2}, "on_each_pair's_order": {"agree": 1, "disagree": 0, "too_close_to_tell": 5}}, "r²SCAN, half a hole against r²SCAN, whole hole": {"on_each_member's_sign": {"agree": 2, "disagree": 0, "too_close_to_tell": 2}, "on_each_pair's_order": {"agree": 1, "disagree": 0, "too_close_to_tell": 5}, "mean_difference": -0.035, "mean_absolute_difference_as_percent_of_the_mean_size": 21.9, "mean_absolute_difference_in_changes_between_members_as_percent_of_their_mean_size": null}, "LAK, whole hole against r²SCAN, whole hole": {"on_each_member's_sign": {"agree": 2, "disagree": 0, "too_close_to_tell": 2}, "on_each_pair's_order": {"agree": 1, "disagree": 0, "too_close_to_tell": 5}, "mean_difference": -0.0375, "mean_absolute_difference_as_percent_of_the_mean_size": 23.4, "mean_absolute_difference_in_changes_between_members_as_percent_of_their_mean_size": null}}}, {"quantity": "the mean over a film of the change from the perfect film in the edge of the most changed O within 4 Å at charge 0, in eV", "methods_and_checks": ["Plane-wave PAW DFT in VASP 6.6.1, with the potentials In_d, Ga_d_GW, Zn, O and H, at 450 eV, in a periodic amorphous cell of about 72 metal atoms, made self-consistent at the one k-point (¼, ¼, ¼). Each run begins with a rough one in PBEsol, which in a charged cell gives a BRMIX warning, as it starts from neutral atoms. Every run is a single point at a structure that r²SCAN relaxed in our DFT code, in a cell that a learned potential had quenched. A defect's structure is a minimum from a search about one site. It needn't be the lowest there, nor its charge the stable one. The cell has one defect for about 100 O, and a uniform background cancels any charge. Its O are matched to the perfect film's by the least movement, which also names any vacant site, and a distance from the defect is from the nearest of that site and its H. The O K edge is the absorption of X-rays by one O's 1s electron, in the dipole approximation, as the mean of three polarisations. The cell is made self-consistent, without spin, with a whole 1s electron or half of one taken from that O and from the cell, in the meta-GGA r²SCAN or LAK. With that density held, the empty levels are found at four special k-points. A line's energy is its level, plus the cost in total energy of the whole hole in the same functional, plus one constant for each method, which puts crystalline ZnO's highest peak at 537.6 eV, the median of seven published spectra, which span 1.1 eV. Lines are Gaussians, 1 eV wide at half height, and there are no vibrations or excitations of a second electron. Everything is for 528 to 548 eV. The edge is where the cross-section first reaches 0.25 Mb, the mean energy is weighted by it, and a peak is a maximum that stands out by 3% of the highest. An initial-state shift is the depth of r²SCAN's 1s level with no hole, less the mean in the perfect cell. For that, the levels of the half of the atoms that lie furthest from the defect are aligned with the perfect cell's. The O is the hydroxyl's, or at a vacancy the one within 4 Å whose level the vacancy changes most, up or down. It's compared with the O at the same site of the perfect film. A film's spectrum would be the mean over all its O. In, Ga and Zn count as bonded to O within 2.65, 2.35 and 2.5 Å, and to H within 2.45, 2.2 and 2.25, and H to O within 1.3. At three sites in r²SCAN with a whole hole, a 3×3×3 mesh in place of the four k-points changed the cross-section by 1% on average, and moved the edge and peaks by at most 0.1 eV, though a faint peak can come or go. No larger cell was tried, and no second code has repeated a spectrum. Six measured peaks of crystalline β-Ga₂O₃, In₂O₃ and Mg(OH)₂ were compared with our nearest ones. On the scale that we had fixed beforehand, from the highest peaks of ZnO and MgO, r²SCAN's with a whole hole were 1.0 eV off on average, or 30% of the peaks' spacing, which misses our bar of 15%. That matched different peaks of MgO, so after seeing the spectra we set the scale here on ZnO alone. On it the miss is 0.5 eV (15%) with a whole hole in either functional, which is no fresh test. Half a hole does as well on the oxides, but gives no separate first peak in the hydroxide. The heights weren't checked, and we found no measured spectrum of a film like these or of a defect. Sites with no such form, which can be most of them, give no value. Two sites that lead to one form count once, and a quantity is over those that have it in all its methods. The methods share their atoms, so they can agree on a difference that is only the sample's scatter."], "members": [{"member": "5.84 g/cm³, cooled at 10 K/ps", "note": "Over 64 values, with a standard error of about 0.05. In 6, the form is shallow in r²SCAN, and may ionise in a larger cell. In 7, the form leaves a lasting rearrangement of the film.", "r²SCAN, whole hole": -0.23, "r²SCAN, half a hole": -0.32, "LAK, whole hole": -0.24}, {"member": "5.53 g/cm³, cooled at 10 K/ps", "note": "Over 32 values, with a standard error of about 0.07. In 2, the form leaves a lasting rearrangement of the film. In 2, the form is shallow in r²SCAN, and may ionise in a larger cell.", "r²SCAN, whole hole": -0.29, "r²SCAN, half a hole": -0.38, "LAK, whole hole": -0.29}, {"member": "5.24 g/cm³, cooled at 10 K/ps", "note": "Over 33 values, with a standard error of about 0.06. In 1, the form lies over another that a wider search found at its site. In 3, the form leaves a lasting rearrangement of the film. In 1, the form relaxes to another structure in HSE06.", "r²SCAN, whole hole": -0.21, "r²SCAN, half a hole": -0.32, "LAK, whole hole": -0.23}, {"member": "4.75 g/cm³, cooled at 10 K/ps", "note": "Over 32 values, with a standard error of about 0.07. In 7, the form leaves a lasting rearrangement of the film. In 1, the form relaxes to another structure in HSE06. In 1, the form lies over another that a wider search found at its site.", "r²SCAN, whole hole": -0.42, "r²SCAN, half a hole": -0.51, "LAK, whole hole": -0.42}], "agreement": {"margin": 0.1, "all methods": {"on_each_member's_sign": {"agree": 4, "disagree": 0}, "on_each_pair's_order": {"agree": 3, "disagree": 0, "too_close_to_tell": 3}}, "r²SCAN, half a hole against r²SCAN, whole hole": {"on_each_member's_sign": {"agree": 4, "disagree": 0}, "on_each_pair's_order": {"agree": 3, "disagree": 0, "too_close_to_tell": 3}, "mean_difference": -0.095, "mean_absolute_difference_as_percent_of_the_mean_size": 33.0, "mean_absolute_difference_in_changes_between_members_as_percent_of_their_mean_size": 8.7}, "LAK, whole hole against r²SCAN, whole hole": {"on_each_member's_sign": {"agree": 4, "disagree": 0}, "on_each_pair's_order": {"agree": 3, "disagree": 0, "too_close_to_tell": 3}, "mean_difference": -0.0075, "mean_absolute_difference_as_percent_of_the_mean_size": 2.6, "mean_absolute_difference_in_changes_between_members_as_percent_of_their_mean_size": 10.1}}}, {"quantity": "the mean over a film of the change from the perfect film in the mean energy of the most changed O within 4 Å at charge +2, in eV", "methods_and_checks": ["Plane-wave PAW DFT in VASP 6.6.1, with the potentials In_d, Ga_d_GW, Zn, O and H, at 450 eV, in a periodic amorphous cell of about 72 metal atoms, made self-consistent at the one k-point (¼, ¼, ¼). Each run begins with a rough one in PBEsol, which in a charged cell gives a BRMIX warning, as it starts from neutral atoms. Every run is a single point at a structure that r²SCAN relaxed in our DFT code, in a cell that a learned potential had quenched. A defect's structure is a minimum from a search about one site. It needn't be the lowest there, nor its charge the stable one. The cell has one defect for about 100 O, and a uniform background cancels any charge. Its O are matched to the perfect film's by the least movement, which also names any vacant site, and a distance from the defect is from the nearest of that site and its H. The O K edge is the absorption of X-rays by one O's 1s electron, in the dipole approximation, as the mean of three polarisations. The cell is made self-consistent, without spin, with a whole 1s electron or half of one taken from that O and from the cell, in the meta-GGA r²SCAN or LAK. With that density held, the empty levels are found at four special k-points. A line's energy is its level, plus the cost in total energy of the whole hole in the same functional, plus one constant for each method, which puts crystalline ZnO's highest peak at 537.6 eV, the median of seven published spectra, which span 1.1 eV. Lines are Gaussians, 1 eV wide at half height, and there are no vibrations or excitations of a second electron. Everything is for 528 to 548 eV. The edge is where the cross-section first reaches 0.25 Mb, the mean energy is weighted by it, and a peak is a maximum that stands out by 3% of the highest. An initial-state shift is the depth of r²SCAN's 1s level with no hole, less the mean in the perfect cell. For that, the levels of the half of the atoms that lie furthest from the defect are aligned with the perfect cell's. The O is the hydroxyl's, or at a vacancy the one within 4 Å whose level the vacancy changes most, up or down. It's compared with the O at the same site of the perfect film. A film's spectrum would be the mean over all its O. In, Ga and Zn count as bonded to O within 2.65, 2.35 and 2.5 Å, and to H within 2.45, 2.2 and 2.25, and H to O within 1.3. At three sites in r²SCAN with a whole hole, a 3×3×3 mesh in place of the four k-points changed the cross-section by 1% on average, and moved the edge and peaks by at most 0.1 eV, though a faint peak can come or go. No larger cell was tried, and no second code has repeated a spectrum. Six measured peaks of crystalline β-Ga₂O₃, In₂O₃ and Mg(OH)₂ were compared with our nearest ones. On the scale that we had fixed beforehand, from the highest peaks of ZnO and MgO, r²SCAN's with a whole hole were 1.0 eV off on average, or 30% of the peaks' spacing, which misses our bar of 15%. That matched different peaks of MgO, so after seeing the spectra we set the scale here on ZnO alone. On it the miss is 0.5 eV (15%) with a whole hole in either functional, which is no fresh test. Half a hole does as well on the oxides, but gives no separate first peak in the hydroxide. The heights weren't checked, and we found no measured spectrum of a film like these or of a defect. Sites with no such form, which can be most of them, give no value. Two sites that lead to one form count once, and a quantity is over those that have it in all its methods. The methods share their atoms, so they can agree on a difference that is only the sample's scatter."], "members": [{"member": "5.84 g/cm³, cooled at 10 K/ps", "note": "Over 71 values, with a standard error of about 0.03. In 12, the form lies over another that a wider search found at its site. In 19, the form leaves a lasting rearrangement of the film.", "r²SCAN, whole hole": -0.1, "r²SCAN, half a hole": -0.16, "LAK, whole hole": -0.11}, {"member": "5.53 g/cm³, cooled at 10 K/ps", "note": "Over 33 values, with a standard error of about 0.04. In 3, the form lies over another that a wider search found at its site. In 11, the form leaves a lasting rearrangement of the film.", "r²SCAN, whole hole": -0.14, "r²SCAN, half a hole": -0.19, "LAK, whole hole": -0.16}, {"member": "5.24 g/cm³, cooled at 10 K/ps", "note": "Over 35 values, with a standard error of about 0.05. In 20, the form leaves a lasting rearrangement of the film. In 4, the form lies over another that a wider search found at its site. In 2, the form relaxes to another structure in HSE06.", "r²SCAN, whole hole": -0.12, "r²SCAN, half a hole": -0.2, "LAK, whole hole": -0.15}, {"member": "4.75 g/cm³, cooled at 10 K/ps", "note": "Over 36 values, with a standard error of about 0.04. In 10, the form lies over another that a wider search found at its site. In 17, the form leaves a lasting rearrangement of the film. In 3, the form relaxes to another structure in HSE06.", "r²SCAN, whole hole": -0.08, "r²SCAN, half a hole": -0.13, "LAK, whole hole": -0.1}], "agreement": {"margin": 0.06, "all methods": {"on_each_member's_sign": {"agree": 4, "disagree": 0}, "on_each_pair's_order": {"agree": 0, "disagree": 0, "too_close_to_tell": 6}}, "r²SCAN, half a hole against r²SCAN, whole hole": {"on_each_member's_sign": {"agree": 4, "disagree": 0}, "on_each_pair's_order": {"agree": 0, "disagree": 0, "too_close_to_tell": 6}, "mean_difference": -0.06, "mean_absolute_difference_as_percent_of_the_mean_size": 54.5, "mean_absolute_difference_in_changes_between_members_as_percent_of_their_mean_size": null}, "LAK, whole hole against r²SCAN, whole hole": {"on_each_member's_sign": {"agree": 4, "disagree": 0}, "on_each_pair's_order": {"agree": 0, "disagree": 0, "too_close_to_tell": 6}, "mean_difference": -0.02, "mean_absolute_difference_as_percent_of_the_mean_size": 18.2, "mean_absolute_difference_in_changes_between_members_as_percent_of_their_mean_size": null}}}, {"quantity": "the mean over a film of the change from the perfect film in the mean energy of the most changed O within 4 Å at charge 0, in eV", "methods_and_checks": ["Plane-wave PAW DFT in VASP 6.6.1, with the potentials In_d, Ga_d_GW, Zn, O and H, at 450 eV, in a periodic amorphous cell of about 72 metal atoms, made self-consistent at the one k-point (¼, ¼, ¼). Each run begins with a rough one in PBEsol, which in a charged cell gives a BRMIX warning, as it starts from neutral atoms. Every run is a single point at a structure that r²SCAN relaxed in our DFT code, in a cell that a learned potential had quenched. A defect's structure is a minimum from a search about one site. It needn't be the lowest there, nor its charge the stable one. The cell has one defect for about 100 O, and a uniform background cancels any charge. Its O are matched to the perfect film's by the least movement, which also names any vacant site, and a distance from the defect is from the nearest of that site and its H. The O K edge is the absorption of X-rays by one O's 1s electron, in the dipole approximation, as the mean of three polarisations. The cell is made self-consistent, without spin, with a whole 1s electron or half of one taken from that O and from the cell, in the meta-GGA r²SCAN or LAK. With that density held, the empty levels are found at four special k-points. A line's energy is its level, plus the cost in total energy of the whole hole in the same functional, plus one constant for each method, which puts crystalline ZnO's highest peak at 537.6 eV, the median of seven published spectra, which span 1.1 eV. Lines are Gaussians, 1 eV wide at half height, and there are no vibrations or excitations of a second electron. Everything is for 528 to 548 eV. The edge is where the cross-section first reaches 0.25 Mb, the mean energy is weighted by it, and a peak is a maximum that stands out by 3% of the highest. An initial-state shift is the depth of r²SCAN's 1s level with no hole, less the mean in the perfect cell. For that, the levels of the half of the atoms that lie furthest from the defect are aligned with the perfect cell's. The O is the hydroxyl's, or at a vacancy the one within 4 Å whose level the vacancy changes most, up or down. It's compared with the O at the same site of the perfect film. A film's spectrum would be the mean over all its O. In, Ga and Zn count as bonded to O within 2.65, 2.35 and 2.5 Å, and to H within 2.45, 2.2 and 2.25, and H to O within 1.3. At three sites in r²SCAN with a whole hole, a 3×3×3 mesh in place of the four k-points changed the cross-section by 1% on average, and moved the edge and peaks by at most 0.1 eV, though a faint peak can come or go. No larger cell was tried, and no second code has repeated a spectrum. Six measured peaks of crystalline β-Ga₂O₃, In₂O₃ and Mg(OH)₂ were compared with our nearest ones. On the scale that we had fixed beforehand, from the highest peaks of ZnO and MgO, r²SCAN's with a whole hole were 1.0 eV off on average, or 30% of the peaks' spacing, which misses our bar of 15%. That matched different peaks of MgO, so after seeing the spectra we set the scale here on ZnO alone. On it the miss is 0.5 eV (15%) with a whole hole in either functional, which is no fresh test. Half a hole does as well on the oxides, but gives no separate first peak in the hydroxide. The heights weren't checked, and we found no measured spectrum of a film like these or of a defect. Sites with no such form, which can be most of them, give no value. Two sites that lead to one form count once, and a quantity is over those that have it in all its methods. The methods share their atoms, so they can agree on a difference that is only the sample's scatter."], "members": [{"member": "5.84 g/cm³, cooled at 10 K/ps", "note": "Over 64 values, with a standard error of about 0.03. In 6, the form is shallow in r²SCAN, and may ionise in a larger cell. In 7, the form leaves a lasting rearrangement of the film.", "r²SCAN, whole hole": -0.06, "r²SCAN, half a hole": -0.14, "LAK, whole hole": -0.06}, {"member": "5.53 g/cm³, cooled at 10 K/ps", "note": "Over 32 values, with a standard error of about 0.03. In 2, the form leaves a lasting rearrangement of the film. In 2, the form is shallow in r²SCAN, and may ionise in a larger cell.", "r²SCAN, whole hole": 0.02, "r²SCAN, half a hole": -0.06, "LAK, whole hole": 0.02}, {"member": "5.24 g/cm³, cooled at 10 K/ps", "note": "Over 33 values, with a standard error of about 0.04. In 1, the form lies over another that a wider search found at its site. In 3, the form leaves a lasting rearrangement of the film. In 1, the form relaxes to another structure in HSE06.", "r²SCAN, whole hole": 0.06, "r²SCAN, half a hole": -0.02, "LAK, whole hole": 0.05}, {"member": "4.75 g/cm³, cooled at 10 K/ps", "note": "Over 32 values, with a standard error of about 0.03. In 7, the form leaves a lasting rearrangement of the film. In 1, the form relaxes to another structure in HSE06. In 1, the form lies over another that a wider search found at its site.", "r²SCAN, whole hole": -0.01, "r²SCAN, half a hole": -0.11, "LAK, whole hole": -0.02}], "agreement": {"margin": 0.05, "all methods": {"on_each_member's_sign": {"agree": 1, "disagree": 0, "too_close_to_tell": 3}, "on_each_pair's_order": {"agree": 3, "disagree": 0, "too_close_to_tell": 3}}, "r²SCAN, half a hole against r²SCAN, whole hole": {"on_each_member's_sign": {"agree": 1, "disagree": 0, "too_close_to_tell": 3}, "on_each_pair's_order": {"agree": 3, "disagree": 0, "too_close_to_tell": 3}, "mean_difference": -0.085, "mean_absolute_difference_as_percent_of_the_mean_size": null, "mean_absolute_difference_in_changes_between_members_as_percent_of_their_mean_size": 15.4}, "LAK, whole hole against r²SCAN, whole hole": {"on_each_member's_sign": {"agree": 1, "disagree": 0, "too_close_to_tell": 3}, "on_each_pair's_order": {"agree": 3, "disagree": 0, "too_close_to_tell": 3}, "mean_difference": -0.005, "mean_absolute_difference_as_percent_of_the_mean_size": null, "mean_absolute_difference_in_changes_between_members_as_percent_of_their_mean_size": 10.3}}}, {"quantity": "the mean over a film of the edge of the most changed O within 4 Å at charge +2, in eV", "methods_and_checks": ["Plane-wave PAW DFT in VASP 6.6.1, with the potentials In_d, Ga_d_GW, Zn, O and H, at 450 eV, in a periodic amorphous cell of about 72 metal atoms, made self-consistent at the one k-point (¼, ¼, ¼). Each run begins with a rough one in PBEsol, which in a charged cell gives a BRMIX warning, as it starts from neutral atoms. Every run is a single point at a structure that r²SCAN relaxed in our DFT code, in a cell that a learned potential had quenched. A defect's structure is a minimum from a search about one site. It needn't be the lowest there, nor its charge the stable one. The cell has one defect for about 100 O, and a uniform background cancels any charge. Its O are matched to the perfect film's by the least movement, which also names any vacant site, and a distance from the defect is from the nearest of that site and its H. The O K edge is the absorption of X-rays by one O's 1s electron, in the dipole approximation, as the mean of three polarisations. The cell is made self-consistent, without spin, with a whole 1s electron or half of one taken from that O and from the cell, in the meta-GGA r²SCAN or LAK. With that density held, the empty levels are found at four special k-points. A line's energy is its level, plus the cost in total energy of the whole hole in the same functional, plus one constant for each method, which puts crystalline ZnO's highest peak at 537.6 eV, the median of seven published spectra, which span 1.1 eV. Lines are Gaussians, 1 eV wide at half height, and there are no vibrations or excitations of a second electron. Everything is for 528 to 548 eV. The edge is where the cross-section first reaches 0.25 Mb, the mean energy is weighted by it, and a peak is a maximum that stands out by 3% of the highest. An initial-state shift is the depth of r²SCAN's 1s level with no hole, less the mean in the perfect cell. For that, the levels of the half of the atoms that lie furthest from the defect are aligned with the perfect cell's. The O is the hydroxyl's, or at a vacancy the one within 4 Å whose level the vacancy changes most, up or down. It's compared with the O at the same site of the perfect film. A film's spectrum would be the mean over all its O. In, Ga and Zn count as bonded to O within 2.65, 2.35 and 2.5 Å, and to H within 2.45, 2.2 and 2.25, and H to O within 1.3. At three sites in r²SCAN with a whole hole, a 3×3×3 mesh in place of the four k-points changed the cross-section by 1% on average, and moved the edge and peaks by at most 0.1 eV, though a faint peak can come or go. No larger cell was tried, and no second code has repeated a spectrum. Six measured peaks of crystalline β-Ga₂O₃, In₂O₃ and Mg(OH)₂ were compared with our nearest ones. On the scale that we had fixed beforehand, from the highest peaks of ZnO and MgO, r²SCAN's with a whole hole were 1.0 eV off on average, or 30% of the peaks' spacing, which misses our bar of 15%. That matched different peaks of MgO, so after seeing the spectra we set the scale here on ZnO alone. On it the miss is 0.5 eV (15%) with a whole hole in either functional, which is no fresh test. Half a hole does as well on the oxides, but gives no separate first peak in the hydroxide. The heights weren't checked, and we found no measured spectrum of a film like these or of a defect. Sites with no such form, which can be most of them, give no value. Two sites that lead to one form count once, and a quantity is over those that have it in all its methods. The methods share their atoms, so they can agree on a difference that is only the sample's scatter."], "members": [{"member": "5.84 g/cm³, cooled at 10 K/ps", "note": "Over 71 values, with a standard error of about 0.06. In 12, the form lies over another that a wider search found at its site. In 19, the form leaves a lasting rearrangement of the film.", "r²SCAN, whole hole": 531.89, "r²SCAN, half a hole": 531.77, "LAK, whole hole": 531.8}, {"member": "5.53 g/cm³, cooled at 10 K/ps", "note": "Over 33 values, with a standard error of about 0.13. In 3, the form lies over another that a wider search found at its site. In 11, the form leaves a lasting rearrangement of the film.", "r²SCAN, whole hole": 531.8, "r²SCAN, half a hole": 531.74, "LAK, whole hole": 531.69}, {"member": "5.24 g/cm³, cooled at 10 K/ps", "note": "Over 35 values, with a standard error of about 0.10. In 20, the form leaves a lasting rearrangement of the film. In 4, the form lies over another that a wider search found at its site. In 2, the form relaxes to another structure in HSE06.", "r²SCAN, whole hole": 531.64, "r²SCAN, half a hole": 531.61, "LAK, whole hole": 531.47}, {"member": "4.75 g/cm³, cooled at 10 K/ps", "note": "Over 36 values, with a standard error of about 0.10. In 10, the form lies over another that a wider search found at its site. In 17, the form leaves a lasting rearrangement of the film. In 3, the form relaxes to another structure in HSE06.", "r²SCAN, whole hole": 531.69, "r²SCAN, half a hole": 531.67, "LAK, whole hole": 531.57}], "agreement": {"margin": 0.18, "all methods": {"on_each_member's_sign": {"agree": 4, "disagree": 0}, "on_each_pair's_order": {"agree": 0, "disagree": 0, "too_close_to_tell": 6}}, "r²SCAN, half a hole against r²SCAN, whole hole": {"on_each_member's_sign": {"agree": 4, "disagree": 0}, "on_each_pair's_order": {"agree": 0, "disagree": 0, "too_close_to_tell": 6}, "mean_difference": -0.0575, "mean_absolute_difference_as_percent_of_the_mean_size": 0.0, "mean_absolute_difference_in_changes_between_members_as_percent_of_their_mean_size": null}, "LAK, whole hole against r²SCAN, whole hole": {"on_each_member's_sign": {"agree": 4, "disagree": 0}, "on_each_pair's_order": {"agree": 2, "disagree": 0, "too_close_to_tell": 4}, "mean_difference": -0.122, "mean_absolute_difference_as_percent_of_the_mean_size": 0.0, "mean_absolute_difference_in_changes_between_members_as_percent_of_their_mean_size": null}}}, {"quantity": "the mean over a film of the edge of the most changed O within 4 Å at charge 0, in eV", "methods_and_checks": ["Plane-wave PAW DFT in VASP 6.6.1, with the potentials In_d, Ga_d_GW, Zn, O and H, at 450 eV, in a periodic amorphous cell of about 72 metal atoms, made self-consistent at the one k-point (¼, ¼, ¼). Each run begins with a rough one in PBEsol, which in a charged cell gives a BRMIX warning, as it starts from neutral atoms. Every run is a single point at a structure that r²SCAN relaxed in our DFT code, in a cell that a learned potential had quenched. A defect's structure is a minimum from a search about one site. It needn't be the lowest there, nor its charge the stable one. The cell has one defect for about 100 O, and a uniform background cancels any charge. Its O are matched to the perfect film's by the least movement, which also names any vacant site, and a distance from the defect is from the nearest of that site and its H. The O K edge is the absorption of X-rays by one O's 1s electron, in the dipole approximation, as the mean of three polarisations. The cell is made self-consistent, without spin, with a whole 1s electron or half of one taken from that O and from the cell, in the meta-GGA r²SCAN or LAK. With that density held, the empty levels are found at four special k-points. A line's energy is its level, plus the cost in total energy of the whole hole in the same functional, plus one constant for each method, which puts crystalline ZnO's highest peak at 537.6 eV, the median of seven published spectra, which span 1.1 eV. Lines are Gaussians, 1 eV wide at half height, and there are no vibrations or excitations of a second electron. Everything is for 528 to 548 eV. The edge is where the cross-section first reaches 0.25 Mb, the mean energy is weighted by it, and a peak is a maximum that stands out by 3% of the highest. An initial-state shift is the depth of r²SCAN's 1s level with no hole, less the mean in the perfect cell. For that, the levels of the half of the atoms that lie furthest from the defect are aligned with the perfect cell's. The O is the hydroxyl's, or at a vacancy the one within 4 Å whose level the vacancy changes most, up or down. It's compared with the O at the same site of the perfect film. A film's spectrum would be the mean over all its O. In, Ga and Zn count as bonded to O within 2.65, 2.35 and 2.5 Å, and to H within 2.45, 2.2 and 2.25, and H to O within 1.3. At three sites in r²SCAN with a whole hole, a 3×3×3 mesh in place of the four k-points changed the cross-section by 1% on average, and moved the edge and peaks by at most 0.1 eV, though a faint peak can come or go. No larger cell was tried, and no second code has repeated a spectrum. Six measured peaks of crystalline β-Ga₂O₃, In₂O₃ and Mg(OH)₂ were compared with our nearest ones. On the scale that we had fixed beforehand, from the highest peaks of ZnO and MgO, r²SCAN's with a whole hole were 1.0 eV off on average, or 30% of the peaks' spacing, which misses our bar of 15%. That matched different peaks of MgO, so after seeing the spectra we set the scale here on ZnO alone. On it the miss is 0.5 eV (15%) with a whole hole in either functional, which is no fresh test. Half a hole does as well on the oxides, but gives no separate first peak in the hydroxide. The heights weren't checked, and we found no measured spectrum of a film like these or of a defect. Sites with no such form, which can be most of them, give no value. Two sites that lead to one form count once, and a quantity is over those that have it in all its methods. The methods share their atoms, so they can agree on a difference that is only the sample's scatter."], "members": [{"member": "5.84 g/cm³, cooled at 10 K/ps", "note": "Over 64 values, with a standard error of about 0.06. In 6, the form is shallow in r²SCAN, and may ionise in a larger cell. In 7, the form leaves a lasting rearrangement of the film.", "r²SCAN, whole hole": 531.78, "r²SCAN, half a hole": 531.63, "LAK, whole hole": 531.72}, {"member": "5.53 g/cm³, cooled at 10 K/ps", "note": "Over 32 values, with a standard error of about 0.09. In 2, the form leaves a lasting rearrangement of the film. In 2, the form is shallow in r²SCAN, and may ionise in a larger cell.", "r²SCAN, whole hole": 531.89, "r²SCAN, half a hole": 531.8, "LAK, whole hole": 531.81}, {"member": "5.24 g/cm³, cooled at 10 K/ps", "note": "Over 33 values, with a standard error of about 0.09. In 1, the form lies over another that a wider search found at its site. In 3, the form leaves a lasting rearrangement of the film. In 1, the form relaxes to another structure in HSE06.", "r²SCAN, whole hole": 531.81, "r²SCAN, half a hole": 531.72, "LAK, whole hole": 531.69}, {"member": "4.75 g/cm³, cooled at 10 K/ps", "note": "Over 32 values, with a standard error of about 0.09. In 7, the form leaves a lasting rearrangement of the film. In 1, the form relaxes to another structure in HSE06. In 1, the form lies over another that a wider search found at its site.", "r²SCAN, whole hole": 531.38, "r²SCAN, half a hole": 531.3, "LAK, whole hole": 531.29}], "agreement": {"margin": 0.13, "all methods": {"on_each_member's_sign": {"agree": 4, "disagree": 0}, "on_each_pair's_order": {"agree": 3, "disagree": 0, "too_close_to_tell": 3}}, "r²SCAN, half a hole against r²SCAN, whole hole": {"on_each_member's_sign": {"agree": 4, "disagree": 0}, "on_each_pair's_order": {"agree": 3, "disagree": 0, "too_close_to_tell": 3}, "mean_difference": -0.102, "mean_absolute_difference_as_percent_of_the_mean_size": 0.0, "mean_absolute_difference_in_changes_between_members_as_percent_of_their_mean_size": 13.5}, "LAK, whole hole against r²SCAN, whole hole": {"on_each_member's_sign": {"agree": 4, "disagree": 0}, "on_each_pair's_order": {"agree": 3, "disagree": 0, "too_close_to_tell": 3}, "mean_difference": -0.0875, "mean_absolute_difference_as_percent_of_the_mean_size": 0.0, "mean_absolute_difference_in_changes_between_members_as_percent_of_their_mean_size": 12.2}}}, {"quantity": "the mean over a film of the mean energy of the most changed O within 4 Å at charge +2, in eV", "methods_and_checks": ["Plane-wave PAW DFT in VASP 6.6.1, with the potentials In_d, Ga_d_GW, Zn, O and H, at 450 eV, in a periodic amorphous cell of about 72 metal atoms, made self-consistent at the one k-point (¼, ¼, ¼). Each run begins with a rough one in PBEsol, which in a charged cell gives a BRMIX warning, as it starts from neutral atoms. Every run is a single point at a structure that r²SCAN relaxed in our DFT code, in a cell that a learned potential had quenched. A defect's structure is a minimum from a search about one site. It needn't be the lowest there, nor its charge the stable one. The cell has one defect for about 100 O, and a uniform background cancels any charge. Its O are matched to the perfect film's by the least movement, which also names any vacant site, and a distance from the defect is from the nearest of that site and its H. The O K edge is the absorption of X-rays by one O's 1s electron, in the dipole approximation, as the mean of three polarisations. The cell is made self-consistent, without spin, with a whole 1s electron or half of one taken from that O and from the cell, in the meta-GGA r²SCAN or LAK. With that density held, the empty levels are found at four special k-points. A line's energy is its level, plus the cost in total energy of the whole hole in the same functional, plus one constant for each method, which puts crystalline ZnO's highest peak at 537.6 eV, the median of seven published spectra, which span 1.1 eV. Lines are Gaussians, 1 eV wide at half height, and there are no vibrations or excitations of a second electron. Everything is for 528 to 548 eV. The edge is where the cross-section first reaches 0.25 Mb, the mean energy is weighted by it, and a peak is a maximum that stands out by 3% of the highest. An initial-state shift is the depth of r²SCAN's 1s level with no hole, less the mean in the perfect cell. For that, the levels of the half of the atoms that lie furthest from the defect are aligned with the perfect cell's. The O is the hydroxyl's, or at a vacancy the one within 4 Å whose level the vacancy changes most, up or down. It's compared with the O at the same site of the perfect film. A film's spectrum would be the mean over all its O. In, Ga and Zn count as bonded to O within 2.65, 2.35 and 2.5 Å, and to H within 2.45, 2.2 and 2.25, and H to O within 1.3. At three sites in r²SCAN with a whole hole, a 3×3×3 mesh in place of the four k-points changed the cross-section by 1% on average, and moved the edge and peaks by at most 0.1 eV, though a faint peak can come or go. No larger cell was tried, and no second code has repeated a spectrum. Six measured peaks of crystalline β-Ga₂O₃, In₂O₃ and Mg(OH)₂ were compared with our nearest ones. On the scale that we had fixed beforehand, from the highest peaks of ZnO and MgO, r²SCAN's with a whole hole were 1.0 eV off on average, or 30% of the peaks' spacing, which misses our bar of 15%. That matched different peaks of MgO, so after seeing the spectra we set the scale here on ZnO alone. On it the miss is 0.5 eV (15%) with a whole hole in either functional, which is no fresh test. Half a hole does as well on the oxides, but gives no separate first peak in the hydroxide. The heights weren't checked, and we found no measured spectrum of a film like these or of a defect. Sites with no such form, which can be most of them, give no value. Two sites that lead to one form count once, and a quantity is over those that have it in all its methods. The methods share their atoms, so they can agree on a difference that is only the sample's scatter."], "members": [{"member": "5.84 g/cm³, cooled at 10 K/ps", "note": "Over 71 values, with a standard error of about 0.03. In 12, the form lies over another that a wider search found at its site. In 19, the form leaves a lasting rearrangement of the film.", "r²SCAN, whole hole": 538.46, "r²SCAN, half a hole": 538.68, "LAK, whole hole": 538.41}, {"member": "5.53 g/cm³, cooled at 10 K/ps", "note": "Over 33 values, with a standard error of about 0.05. In 3, the form lies over another that a wider search found at its site. In 11, the form leaves a lasting rearrangement of the film.", "r²SCAN, whole hole": 538.38, "r²SCAN, half a hole": 538.62, "LAK, whole hole": 538.32}, {"member": "5.24 g/cm³, cooled at 10 K/ps", "note": "Over 35 values, with a standard error of about 0.05. In 20, the form leaves a lasting rearrangement of the film. In 4, the form lies over another that a wider search found at its site. In 2, the form relaxes to another structure in HSE06.", "r²SCAN, whole hole": 538.49, "r²SCAN, half a hole": 538.75, "LAK, whole hole": 538.42}, {"member": "4.75 g/cm³, cooled at 10 K/ps", "note": "Over 36 values, with a standard error of about 0.05. In 10, the form lies over another that a wider search found at its site. In 17, the form leaves a lasting rearrangement of the film. In 3, the form relaxes to another structure in HSE06.", "r²SCAN, whole hole": 538.47, "r²SCAN, half a hole": 538.73, "LAK, whole hole": 538.41}], "agreement": {"margin": 0.07, "all methods": {"on_each_member's_sign": {"agree": 4, "disagree": 0}, "on_each_pair's_order": {"agree": 2, "disagree": 0, "too_close_to_tell": 4}}, "r²SCAN, half a hole against r²SCAN, whole hole": {"on_each_member's_sign": {"agree": 4, "disagree": 0}, "on_each_pair's_order": {"agree": 2, "disagree": 0, "too_close_to_tell": 4}, "mean_difference": 0.245, "mean_absolute_difference_as_percent_of_the_mean_size": 0.0, "mean_absolute_difference_in_changes_between_members_as_percent_of_their_mean_size": null}, "LAK, whole hole against r²SCAN, whole hole": {"on_each_member's_sign": {"agree": 4, "disagree": 0}, "on_each_pair's_order": {"agree": 3, "disagree": 0, "too_close_to_tell": 3}, "mean_difference": -0.06, "mean_absolute_difference_as_percent_of_the_mean_size": 0.0, "mean_absolute_difference_in_changes_between_members_as_percent_of_their_mean_size": null}}}, {"quantity": "the mean over a film of the mean energy of the most changed O within 4 Å at charge 0, in eV", "methods_and_checks": ["Plane-wave PAW DFT in VASP 6.6.1, with the potentials In_d, Ga_d_GW, Zn, O and H, at 450 eV, in a periodic amorphous cell of about 72 metal atoms, made self-consistent at the one k-point (¼, ¼, ¼). Each run begins with a rough one in PBEsol, which in a charged cell gives a BRMIX warning, as it starts from neutral atoms. Every run is a single point at a structure that r²SCAN relaxed in our DFT code, in a cell that a learned potential had quenched. A defect's structure is a minimum from a search about one site. It needn't be the lowest there, nor its charge the stable one. The cell has one defect for about 100 O, and a uniform background cancels any charge. Its O are matched to the perfect film's by the least movement, which also names any vacant site, and a distance from the defect is from the nearest of that site and its H. The O K edge is the absorption of X-rays by one O's 1s electron, in the dipole approximation, as the mean of three polarisations. The cell is made self-consistent, without spin, with a whole 1s electron or half of one taken from that O and from the cell, in the meta-GGA r²SCAN or LAK. With that density held, the empty levels are found at four special k-points. A line's energy is its level, plus the cost in total energy of the whole hole in the same functional, plus one constant for each method, which puts crystalline ZnO's highest peak at 537.6 eV, the median of seven published spectra, which span 1.1 eV. Lines are Gaussians, 1 eV wide at half height, and there are no vibrations or excitations of a second electron. Everything is for 528 to 548 eV. The edge is where the cross-section first reaches 0.25 Mb, the mean energy is weighted by it, and a peak is a maximum that stands out by 3% of the highest. An initial-state shift is the depth of r²SCAN's 1s level with no hole, less the mean in the perfect cell. For that, the levels of the half of the atoms that lie furthest from the defect are aligned with the perfect cell's. The O is the hydroxyl's, or at a vacancy the one within 4 Å whose level the vacancy changes most, up or down. It's compared with the O at the same site of the perfect film. A film's spectrum would be the mean over all its O. In, Ga and Zn count as bonded to O within 2.65, 2.35 and 2.5 Å, and to H within 2.45, 2.2 and 2.25, and H to O within 1.3. At three sites in r²SCAN with a whole hole, a 3×3×3 mesh in place of the four k-points changed the cross-section by 1% on average, and moved the edge and peaks by at most 0.1 eV, though a faint peak can come or go. No larger cell was tried, and no second code has repeated a spectrum. Six measured peaks of crystalline β-Ga₂O₃, In₂O₃ and Mg(OH)₂ were compared with our nearest ones. On the scale that we had fixed beforehand, from the highest peaks of ZnO and MgO, r²SCAN's with a whole hole were 1.0 eV off on average, or 30% of the peaks' spacing, which misses our bar of 15%. That matched different peaks of MgO, so after seeing the spectra we set the scale here on ZnO alone. On it the miss is 0.5 eV (15%) with a whole hole in either functional, which is no fresh test. Half a hole does as well on the oxides, but gives no separate first peak in the hydroxide. The heights weren't checked, and we found no measured spectrum of a film like these or of a defect. Sites with no such form, which can be most of them, give no value. Two sites that lead to one form count once, and a quantity is over those that have it in all its methods. The methods share their atoms, so they can agree on a difference that is only the sample's scatter."], "members": [{"member": "5.84 g/cm³, cooled at 10 K/ps", "note": "Over 64 values, with a standard error of about 0.03. In 6, the form is shallow in r²SCAN, and may ionise in a larger cell. In 7, the form leaves a lasting rearrangement of the film.", "r²SCAN, whole hole": 538.51, "r²SCAN, half a hole": 538.69, "LAK, whole hole": 538.48}, {"member": "5.53 g/cm³, cooled at 10 K/ps", "note": "Over 32 values, with a standard error of about 0.05. In 2, the form leaves a lasting rearrangement of the film. In 2, the form is shallow in r²SCAN, and may ionise in a larger cell.", "r²SCAN, whole hole": 538.54, "r²SCAN, half a hole": 538.78, "LAK, whole hole": 538.49}, {"member": "5.24 g/cm³, cooled at 10 K/ps", "note": "Over 33 values, with a standard error of about 0.04. In 1, the form lies over another that a wider search found at its site. In 3, the form leaves a lasting rearrangement of the film. In 1, the form relaxes to another structure in HSE06.", "r²SCAN, whole hole": 538.56, "r²SCAN, half a hole": 538.82, "LAK, whole hole": 538.5}, {"member": "4.75 g/cm³, cooled at 10 K/ps", "note": "Over 32 values, with a standard error of about 0.04. In 7, the form leaves a lasting rearrangement of the film. In 1, the form relaxes to another structure in HSE06. In 1, the form lies over another that a wider search found at its site.", "r²SCAN, whole hole": 538.41, "r²SCAN, half a hole": 538.6, "LAK, whole hole": 538.35}], "agreement": {"margin": 0.08, "all methods": {"on_each_member's_sign": {"agree": 4, "disagree": 0}, "on_each_pair's_order": {"agree": 3, "disagree": 0, "too_close_to_tell": 3}}, "r²SCAN, half a hole against r²SCAN, whole hole": {"on_each_member's_sign": {"agree": 4, "disagree": 0}, "on_each_pair's_order": {"agree": 3, "disagree": 0, "too_close_to_tell": 3}, "mean_difference": 0.218, "mean_absolute_difference_as_percent_of_the_mean_size": 0.0, "mean_absolute_difference_in_changes_between_members_as_percent_of_their_mean_size": null}, "LAK, whole hole against r²SCAN, whole hole": {"on_each_member's_sign": {"agree": 4, "disagree": 0}, "on_each_pair's_order": {"agree": 3, "disagree": 0, "too_close_to_tell": 3}, "mean_difference": -0.05, "mean_absolute_difference_as_percent_of_the_mean_size": 0.0, "mean_absolute_difference_in_changes_between_members_as_percent_of_their_mean_size": null}}}]}